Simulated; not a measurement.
{"formula": "GeSb2Te4", "space_group": "R-3m", "property": "Mössbauer parameters", "of": {"nucleus": "121Sb"}, "method": {"name": "r²SCAN+rVV10", "program": "dft", "known_error": "These runs use's own PAW data, which differ from the ground state's."}, "notes": ["The parameters are for atoms at rest. Velocities are for the γ ray of 37.13 keV. The coupling is eQVzz, for the ground level's tabulated quadrupole moment Q of −543 mb (Stone, IAEA, INDC(NDS)-0833, 2021).", "Spin–orbit coupling is left out, which can move the gradients at and beside Sb and Te. In our tests it moved some heavy elements' by next to nothing, and Bi's in Bi₂Se₃ by over half.", "The remaining notes are on the crystal's structure and ground state.", "Without spin–orbit coupling, a narrow gap in r²SCAN+rVV10 of a compound of Sb, Te, Hg or Tl can be too wide as well as too narrow.", "With spin–orbit coupling a gap in r²SCAN+rVV10 is usually too narrow, so it needn't be nearer the real one than the gap without."], "structure": {"cell": {"a": 4.26, "c": 41.376}, "sites": [["Ge", "3a", 0, 0, 0], ["Sb", "6c", 0, 0, 0.4224], ["Te", "6c", 0, 0, 0.1302], ["Te", "6c", 0, 0, 0.2928]], "relaxed_in": "r²SCAN+rVV10", "starting_structure": "a calculated one from the Alexandria database"}, "values": {"sites": {"Sb": {"isomer_shift_mm_per_s": -6.01, "quadrupole_coupling_mm_per_s": -0.21, "Vzz_1e21_V_per_m2": 0.48, "asymmetry": 0, "Vzz_axis": "along c"}}}, "ground_state": {"method": "r²SCAN+rVV10", "program": "dft", "energy_above_hull_meV_per_atom": 8, "magnetic_order": "none"}, "notes_on_the_results": {"notes": ["By Löwdin's projections in the DFT code, Sb's valence shell holds 1.92 s and 2.76 p electrons, of which the p orbital along the axis of Vzz holds 0.92 electrons, and the two across it 0.92 each on average. These counts move charge from anions to cations, so they compare only between sites with like neighbours, and to about 0.03 electron. In our tests an imbalance of under 0.2 electron followed the gradient poorly. In a few test crystals an s electron was worth about −19 mm/s of shift, and a p electron +1.", "The isomer shift is against InSb, from the density at the nucleus by a straight line that is fitted to the measured shifts of 16 sites. How well it ranks similar crystals hasn't been tested."]}, "run_times": {"this_property": ["r²SCAN+rVV10 single point with electric field gradients (7 atoms, 2,000 k-points): 59 s on 4 vCPUs (Intel Xeon).", "r²SCAN+rVV10 single point with electric field gradients on a coarser k-mesh as a check (7 atoms, 1,024 k-points): 25 s on 4 vCPUs (Intel Xeon).", "r²SCAN+rVV10 single point (7 atoms, 196 k-points): 24 s on 4 vCPUs (AMD EPYC).", "Together these used 7.2 vCPU-minutes."]}}